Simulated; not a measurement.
{"formula": "Co2AlO4", "space_group": "Imma", "property": "lattice thermal conductivity", "of": {"temperature_K": 600}, "method": {"name": "the phonons' Boltzmann equation with three-phonon, four-phonon and isotope scattering but none by spins, and wave-like tunnelling between branches, on forces from r²SCAN+U", "program": "The DFT code, phono3py 4.13 and FourPhonon 1.3, with our own scripts for the force constants", "known_error": "In our test of r²SCAN near 300 K on 44 crystals that are bonded in three dimensions, it lay typically 13% above single crystals' measured values and 50% above polycrystals', and one in ten was off by a factor of 2. None of those was a metal or a magnet, or held hydrogen."}, "notes": ["The conductivity is a mean over directions, for the perfect lattice as it is at 0 K, whether or not that survives to this temperature.", "The force constants were fitted to the forces in 50 randomly displaced supercells, with Born charges found by perturbation theory with PBEsol+U, on the crystal as relaxed in that, with a U of 3.32 eV on Co.", "The strongest bonds set the cubic forces' share, which says little of a loosely held atom.", "The carriers' medians are weighted by the heat that each mode carries, and that of the free path needn't be the product of the other two. These medians follow whichever modes still carry the heat, so more scattering can raise them.", "Branches are counted from the lowest at each wavevector.", "The phonons' mesh has 490 wavevectors, and a listed mode's share of the heat is that of all its equivalent wavevectors together. The modes nearest Γ also stand for the longer waves that the mesh misses, so their shares, and those of the lowest frequencies, depend on the mesh.", "Tunnelling between branches is in the conductivity, and is left out of the shares of the heat and of the medians.", "The crystal is taken as perfectly ordered, and any mixing of its elements on one kind of site, as in a solid solution, would usually lower the conductivity, and greatly if their masses differ widely.", "An element's sites are numbered in the order in which the structure lists them.", "The heat capacity and the diffusivity too are the vibrations' alone.", "Wavevectors q are in the reciprocal axes of the conventional cell.", "The remaining notes are on the crystal's structure and ground state.", "In our tests on oxides, the gap in r²SCAN with a U missed measured ones by 0.5 eV on average, and was about as often too wide as too narrow.", "r²SCAN+U can choose the wrong magnetic order, or give one to a crystal that really has none."], "caution": "Some of these results are doubtful; see the notes after them.", "values": {"conductivity_W_per_m_K": 17, "conductivity_by_axis_W_per_m_K": {"a": 18, "b": 18, "c": 17}, "isotopically_pure_conductivity_W_per_m_K": 17, "conductivity_in_100_nm_grains_W_per_m_K": 11, "conductivity_by_axis_within_one_100_nm_grain_W_per_m_K": {"a": 12, "b": 12, "c": 10}, "frequency_below_which_heat_is_carried_in_100_nm_grains_cm-1": {"50%": 133, "90%": 347}, "percent_of_heat_by_the_lowest_three_branches_in_100_nm_grains": 68, "lattice_thermal_diffusivity_mm2_per_s": 4.4, "isochoric_heat_capacity_MJ_per_m3_K": 3.94, "heat_carriers": {"median_free_path_nm": 48, "median_speed_km_per_s": 4.3, "median_lifetime_ps": 10, "percent_of_heat_capacity_that_carries_half_the_heat": 1.1}, "frequency_below_which_heat_is_carried_cm-1": {"50%": 110, "90%": 300}, "percent_of_heat_by_frequency_cm-1": {"0 to 50": 14, "50 to 100": 32, "100 to 150": 27, "150 to 200": 7, "200 to 250": 3, "250 to 300": 7, "300 to 350": 4, "350 to 400": 2, "over 400": 4}, "percent_of_heat_by_branch": {"1": 23, "2": 33, "3": 22, "4": 1, "5": 1, "6": 1, "7 to 42": 19}, "modes_that_carry_the_most_heat": [{"branch": 3, "at": "q = (0, 1/7, 0)", "equivalent_wavevectors": 2, "frequency_cm-1": 68, "speed_km_per_s": 8.0, "lifetime_ps": 28, "percent_of_heat": 2.5}, {"branch": 3, "at": "q = (1/7, 1/7, 1/5)", "equivalent_wavevectors": 8, "frequency_cm-1": 113, "speed_km_per_s": 7.3, "lifetime_ps": 11, "percent_of_heat": 2.4}, {"branch": 3, "at": "q = (1/7, 0, 1/5)", "equivalent_wavevectors": 4, "frequency_cm-1": 97, "speed_km_per_s": 7.9, "lifetime_ps": 15, "percent_of_heat": 2.3}, {"branch": 2, "at": "q = (1/7, 0, 0)", "equivalent_wavevectors": 2, "frequency_cm-1": 40, "speed_km_per_s": 4.8, "lifetime_ps": 64, "percent_of_heat": 2.1}, {"branch": 2, "at": "q = (0, 1/7, 0)", "equivalent_wavevectors": 2, "frequency_cm-1": 40, "speed_km_per_s": 4.8, "lifetime_ps": 65, "percent_of_heat": 2.1}, {"branch": 1, "at": "q = (0, 0, 1/5)", "equivalent_wavevectors": 2, "frequency_cm-1": 39, "speed_km_per_s": 4.7, "lifetime_ps": 67, "percent_of_heat": 2.1}, {"branch": 2, "at": "q = (0, 0, 1/5)", "equivalent_wavevectors": 2, "frequency_cm-1": 41, "speed_km_per_s": 4.9, "lifetime_ps": 61, "percent_of_heat": 2.0}, {"branch": 3, "at": "q = (0, 1/7, 1/5)", "equivalent_wavevectors": 4, "frequency_cm-1": 97, "speed_km_per_s": 8.0, "lifetime_ps": 13, "percent_of_heat": 2.0}], "heat_capacity_weighted_anharmonic_linewidth_percent_of_frequency": 1.3, "cubic_forces_at_classical_thermal_displacements_percent_of_harmonic": 19, "four_phonon_percent_of_heat_carrying_phonons_scattering": 5, "tunnelling_percent_of_conductivity": 3}, "structure": {"cell": {"a": 5.706, "b": 5.75, "c": 8.087}, "sites": [["Co", "4a", 0, 0, 0], ["Co", "4e", 0, 0.25, 0.6271], ["Al", "4c", 0.25, 0.25, 0.25], ["O", "8h", 0, 0.0308, 0.2379], ["O", "8i", 0.2238, 0.25, 0.0157]], "relaxed_in": "r²SCAN+U (U = 2.3 eV on Co)", "starting_structure": "a calculated one from the Materials Project"}, "ground_state": {"method": "r²SCAN+U", "program": "dft", "energy_above_hull_meV_per_atom": 0, "magnetic_order": "antiferromagnetic"}, "notes_on_the_results": {"notes": ["Those differ slightly, which adds to the error of any difference between the runs, and can by itself fail a check.", "The forces are those of the antiferromagnetic state that was calculated, at 0 K. Its spins or orbitals then have less symmetry than the crystal, so the fit averages the force constants over their domains, and misses the harmonic forces by 1.0%. Heat that the spins carry is left out, and so is their scattering of phonons. That scattering would lower the lattice's part, above all where the spins are disordered. In our test at 300 K, MnF₂, MnO and MnTe, and NiO and Fe₂O₃ with a U, came out at 0.7 to 1.4 times their measured conductivities, but Cr₂O₃ at 3.4 times.", "The conductivity would be 6% higher without four-phonon scattering, and 1% lower in the relaxation-time approximation.", "Our own correction for the longest sound waves, which phono3py's mesh samples poorly, gives 13% of the conductivity.", "The grains' walls are taken to scatter every phonon. The conductivity in grains includes 0.57 W/(m K) of tunnelling, which was calculated again with the walls' scattering added to the modes' widths. The values by axis within one grain include tunnelling.", "Tunnelling isn't calculated again for the mean values without four-phonon scattering and with one isotope of each element, but is held at 0.57 W/(m K).", "By the fitted force constants, the lowest optical mode at Γ is 201 cm⁻¹, moving the atoms mostly along a, with 92% of its kinetic energy on Co (92% on Co2); and the lowest mode of the waves that double the cell, at q = (1/2, 0, 1/2), is 112 cm⁻¹, moving the atoms mostly along b, with 62% of its kinetic energy on Co (34% on Co1 and 27% on Co2) and 28% on O (16% on O2 and 12% on O1). A mode can be low because its atoms are heavy, so these shares needn't show which atom is held most loosely.", "A separate calculation of its harmonic spectrum, by frozen waves, found no imaginary mode at its own wavevectors."]}, "run_times": {"this_property": ["Drawing of randomly displaced supercells: 3 s on 4 vCPUs (AMD EPYC).", "r²SCAN+U single point, 52 runs (spin-polarised): from 88 s (84 atoms, 6 k-points) to 12 min (140 atoms, 6 k-points) on 16 vCPUs (AMD EPYC), summing to 3.4 h.", "r²SCAN+U single point, with its SCF unconverged (112 atoms, 2×2×2 k-mesh, spin-polarised): 22 min on 16 vCPUs (AMD EPYC).", "r²SCAN+U single point (112 atoms, 2×2×2 k-mesh, spin-polarised): 20 min on 32 vCPUs (AMD EPYC).", "r²SCAN+U single point (112 atoms, 6 k-points, spin-polarised): 16 min on 16 vCPUs (AMD EPYC).", "PBEsol+U single point, 2 runs (28 atoms, 32 k-points, spin-polarised): 22 to 27 s each on 4 vCPUs (AMD EPYC).", "PBEsol+U single point (28 atoms, 160 k-points, spin-polarised): 24 s on 16 vCPUs (AMD EPYC).", "PBEsol+U search for the lowest filling of the orbitals (28 atoms, 15 k-points, spin-polarised, light settings): 3.5 min on 4 vCPUs (AMD EPYC).", "PBEsol+U relaxation (28 atoms, 32 k-points, spin-polarised, 6 steps): 13 s on 16 vCPUs (AMD EPYC).", "PBEsol+U single point with band energies, 2 runs (28 atoms, 160 k-points, spin-polarised): 19 s (bands at 15 k-points) and 31 s (bands at 91 k-points) on 16 vCPUs (AMD EPYC).", "PBEsol+U DFPT permittivity and Born charges with their ground state (28 atoms, 64 k-points, further k-points of its own for the field's response, spin-polarised): 84 s on 16 vCPUs (AMD EPYC).", "phono3py and FourPhonon, phonon Boltzmann transport with three-phonon scattering and randomly sampled four-phonon processes, after a fit of force constants to given forces (14 atoms, 490 three-phonon q-points): 5.1 min on 16 vCPUs (AMD EPYC).", "Together these used 78 vCPU-hours."]}}